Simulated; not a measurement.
{"step": "Ni(iPr-amd)2* + H* → Ni(iPr-amd)* + HiPr-amd*", "abbreviations": {"HiPr-amd": "N,N'-diisopropylacetamidine, C8H18N2", "iPr-amd": "N,N'-diisopropylacetamidinate, C8H17N2"}, "face": "NiSi₂(111)", "about": "Part of a network of reactions for the thermal atomic layer deposition of NiSi2 on itself. The slab was cut from the crystal at rev-vdW-DF2's lattice (a = 5.437 Å), and is 10.9 Å thick, with its lowest 50% of atoms held and Si outermost. In rev-vdW-DF2 it had the lowest surface energy of 18 endings of 9 low-index faces that aren't polar, each in its smallest cell, at chemical potentials midway between those of the film's equilibria with its two neighbouring solids. In rev-vdW-DF2's tests of this slab with Cl, CO and an adatom, a finer k-mesh than the energies' moved an energy of adsorption by up to 0.02 eV (2.5%), a wider cell (where the site was the same) by 0.009 eV (1.1%), and more held layers by 0.01 eV (1.2%), where the percentages are of those energies' mean size.", "method": "Plane-wave PAW DFT in our DFT code. rev-vdW-DF2 made the structures and vibrations, from starts that learned potentials proposed, and r²SCAN+rVV10, optB88-vdW and RPBE are single points on those structures. optB88-vdW is close kin to rev-vdW-DF2, so their agreement shows little, and RPBE has no dispersion, so it binds large fragments too weakly. A star marks what is adsorbed. Each fragment is alone in its cell on a clean face, where a film that grows is crowded and rough. Energies are electronic, with no zero-point energy unless they say so. The slab is Ni48Si96, with its lowest 72 atoms held, in a cell of 1.54 nm² by 30 Å, with a dipole correction. Its k-mesh is 2×2 shifted for structures and 2×2 shifted for energies, which are extrapolated from a Gaussian smearing of 0.2 eV. Each energy had a search for lower electronic states. rev-vdW-DF2's also tested for a magnet, and the other methods have spin only where it found one. Wavenumbers are with the slab held still, so by the reduced mass the stretch of a bond to one of its atoms is too low, by up to about half where that atom is much the lighter. Reactants and products are each at their lowest found, and apart, from runs that aren't among those timed here. For a metal complex that any cycle doses, a whole silane, H2, O2, O3 and N2O, that is only among the forms in which it lands from the gas. Atoms count as bonded within 1.22 times the sum of their covalent radii plus 0.1 Å, and hollows of different stacking aren't told apart.", "search": "The learned potential PET-MAD began 64 scans, and refined the lowest. Another learned potential climbed from 32 copies of the lowest tops. DFT tried 2 of the lowest paths, and a lower one may exist. Moves between sites and conformers are taken to be faster than the step. One calculator jumped between all these structures, which is the likely cause of any warning on its trajectory's energy.", "known_errors": ["Against 15 barriers of small molecules on Ru, Rh, Ir and NiAl, derived from measurements (three are those of functionals that match molecular beams, one of them RPBE), the mean absolute error was 0.41 eV (46% of the mean size) in rev-vdW-DF2, 0.50 (55%) in r²SCAN+rVV10, 0.35 (39%) in optB88-vdW and 0.16 (18%) in RPBE. On average rev-vdW-DF2 put the 7 from the gas 0.56 eV (77%) too low, the 5 splittings on the surface 0.29 eV (31%) too low and the 3 recombinations 0.28 eV (22%) too high. In rev-vdW-DF2, 29 differences between them of over 0.2 eV (0.87 on average) were 58% off, and 86% had the right sign. So rev-vdW-DF2 missed our pass mark (0.2 eV and 25%, with differences under 50% off and 85% right in sign). RPBE met it. Trends between faces are barely tested. No measured case had a halogen, a precursor or a large ligand, or was on Mo or a silicide.", "In all 26 whole reactions that were checked against tabulated enthalpies (of metal halides, carbonyls and RuO₄), all four methods put the way from the gaseous precursor to the film too far uphill, by a mean 1.6 to 1.9 eV a molecule (47% to 57% of the mean size). Their spread doesn't show this error, and how it's shared among the steps is unknown.", "A random 162 steps were searched again on PET-MAD alone, about three times as hard and from another seed. In rev-vdW-DF2 its top was over 0.1 eV lower (about 14% of a typical barrier) in 24, and that much higher in 11. Only 10 of the lower ones were converged saddles that lead to the products, and those were at most 0.5 eV lower.", "As a test of the program alone, VASP made r²SCAN+rVV10 single points on the same structures for 1099 steps of smaller fragments without spin. Its barriers differed from our DFT code's by a mean 0.004 eV (0.6% of their mean size), and by at most 0.03."], "outcome": "On the lowest proposed path DFT couldn't converge this step's saddle, so the barrier is only an estimate, which may be too high or too low. The top is no stationary point: DFT relaxed it with its reacting coordinates held where PET-MAD's path was highest, and with springs on any other bond within the adsorbate that was about to part. Its distances from the slab were held too, as a first relaxation slid away from that point or was otherwise unsound. ", "reaction_energy_eV": {"rev-vdW-DF2": -1.7, "r²SCAN+rVV10": -1.75, "optB88-vdW": -1.46, "RPBE": -2.35, "range": "0.89 eV, 49% of their mean size (0.29 eV without RPBE)", "signs": "agree"}, "in_rev-vdW-DF2": {"apart": {"Ni(iPr-amd)2*": "Ni to 1 Ni and 2 Si; N to 1 Si (×2)", "H*": "H to 1 Si", "Ni(iPr-amd)*": "Ni to 3 Ni and 4 Si; N to 1 Si", "HiPr-amd*": "N to 1 Si"}, "at_the_top": {"bonds_to_the_slab_Å": {"N18–Si(s)": [1.91], "N34–Si(s)": [1.87], "H56–Ni(s)": [1.56], "H56–Si(s)": [1.73]}, "own_bonds_Å": {"C2–C6": 1.5, "Ni1–N7": 1.98, "C6–N7": 1.29, "N7–C8": 1.47, "C8–C10": 1.52, "C8–C14": 1.53, "Ni1–N18": 2.24, "C6–N18": 1.44, "N18–C19": 1.52, "C19–C21": 1.52, "C19–C25": 1.53, "C29–C33": 1.49, "Ni1–N34": 2.29, "C33–N34": 1.43, "N34–C35": 1.51, "C35–C37": 1.53, "C35–C41": 1.53, "Ni1–N45": 1.96, "C33–N45": 1.29, "N45–C46": 1.48, "C46–C48": 1.53, "C46–C52": 1.53}, "bader_charge_e": -1.18, "bader_charges_e": {"Ni1": 0.67, "C2": -0.01, "C6": 0.95, "N7": -1.13, "C8": 0.35, "C10": 0.02, "C14": 0.03, "N18": -1.29, "C19": 0.29, "C21": 0.02, "C25": 0.02, "C29": 0.0, "C33": 0.95, "N34": -1.31, "C35": 0.3, "C37": 0.0, "C41": 0.02, "N45": -1.12, "C46": 0.34, "C48": 0.03, "C52": 0.01}, "work_function_eV": {"clean": 4.74, "with_it": 3.12}, "d_band_centre_of_the_bonded_atoms_when_clean_eV": -2.66, "moment_of_the_cell_μB": 1.03, "largest_move_of_a_slab_atom_Å": 0.35, "wavenumbers_cm-1": "35 49 53 68 69 82 83 93 103 113 120 123 130 135 139 147 158 162 173 175 179 184 192 197 206 209 213 224 233 236 249 253 263 283 289 301 309 313 341 353 368 378 395 410 418 429 443 460 500 519 545 558 573 579 630 696 775 779 792 802 860 867 894 896 899 902 903 904 918 931 932 933 934 950 965 992 999 1004 1013 1078 1090 1107 1112 1117 1119 1127 1128 1144 1147 1153 1155 1200 1204 1288 1298 1305 1315 1316 1330 1334 1338 1339 1341 1342 1345 1346 1349 1361 1362 1364 1366 1400 1402 1407 1408 1413 1418 1420 1421 1424 1425 1429 1433 1435 1439 1444 1448 1448 1451 1455 1457 1601 1611 1733 2873 2885 2907 2922 2929 2931 2937 2938 2943 2946 2949 2950 2956 2970 2971 2983 2992 2999 3001 3005 3007 3008 3009 3011 3017 3018 3019 3025 3030 3033 3035 3043 3045 3048"}}, "notes": ["Whatever has over nine atoms other than H is in a wider cell than the rest. Each energy is taken against its own cell's clean slab."], "run_times": ["a search for a fragment's poses with the learned potential PET-MAD (199 atoms): 2,749 s on 16 vCPUs (AMD EPYC).", "a search for a step's saddles with the learned potential PET-MAD (200 atoms): 13,160 s on 16 vCPUs (Intel Xeon).", "a run of our DFT code that needed more memory (200 atoms): 19,314 s on 16 vCPUs (Intel Xeon).", "rev-vdW-DF2 search for a saddle and its ends in our DFT code, with the learned potential PET-MAD choosing the steps (200 atoms): 15,533 s on 32 vCPUs (AMD EPYC).", "rev-vdW-DF2 relaxation of a slab in our DFT code (144 atoms): 56 s on 16 vCPUs (AMD EPYC).", "rev-vdW-DF2 single point on a slab in our DFT code, with a search for lower electronic states, 3 runs (144 to 200 atoms): 43 to 505 s each on 16 vCPUs (AMD EPYC).", "r²SCAN+rVV10 single point on a slab in our DFT code, with a search for lower electronic states, 2 runs (144 to 200 atoms): 229 to 844 s each on 16 vCPUs (AMD EPYC, Intel Xeon).", "optB88-vdW single point on a slab in our DFT code, with a search for lower electronic states, 2 runs (144 to 200 atoms): 49 to 447 s each on 16 vCPUs (AMD EPYC, Intel Xeon).", "RPBE single point on a slab in our DFT code, with a search for lower electronic states, 2 runs (144 to 200 atoms): 35 to 281 s each on 16 vCPUs (AMD EPYC).", "searches for saddles and their ends with a learned potential, and not DFT (200 atoms): 40 s on one shared H100.", "rev-vdW-DF2 relaxation of a held top in our DFT code, with the learned potential PET-MAD choosing the steps (200 atoms): 637 s on 16 vCPUs (Intel Xeon).", "rev-vdW-DF2 force constants of an adsorbate by finite differences in our DFT code, 10 runs (200 atoms): 2,067 to 3,587 s each on 16 vCPUs (AMD EPYC, Intel Xeon)."]}